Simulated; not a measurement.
{"formula": "Co2P2O7", "space_group": "P-1", "property": "phonon spectrum", "method": {"name": "harmonic phonons by finite displacements in r²SCAN+U", "program": "Our DFT code for the forces and phonopy 4.13 for the interpolation, with our own scripts for the force constants and sums", "known_error": "In our tests of r²SCAN, 11 of 136 crystals with a measured structure had an imaginary mode, and in 7 crystals whose lowest mode was at 20i to 73i cm⁻¹, VASP's lay within 9 cm⁻¹ of it."}, "notes": ["The force constants are from frozen waves at 8 distinct wavevectors, on a superlattice that is at least 8 Å across.", "The LO–TO splitting is from Born charges and ε∞ found by perturbation theory in our DFT code with PBEsol+U, on the crystal as relaxed in PBEsol+U, with a U of 3.32 eV on Co, so the longitudinal modes and the highest frequency are less sure than the rest.", "The optical frequencies at Γ are without the shift of the longitudinal modes.", "The zone's boundary is listed only where a wave doubles the cell.", "The dispersion's lines are in the reciprocal axes of the conventional cell, and run from Γ up to the wave that doubles the primitive cell. A point with * is interpolated, which is least sure for the lowest branches, and can make a real mode imaginary. At ζ = 0 the longitudinal modes have their shift for that direction. On a superlattice under 10 Å across, a low mode with * can be off by half or more, as one was in our test of HfVGe.", "A negative frequency is an imaginary one.", "Wavevectors q are in the reciprocal axes of the conventional cell.", "The remaining notes are on the crystal's structure and ground state.", "The crystal's structure is within 0.1 Å of space group C2/m.", "In our tests on oxides, the gap in r²SCAN with a U missed measured ones by 0.5 eV on average, and was about as often too wide as too narrow.", "r²SCAN+U can choose the wrong magnetic order, or give one to a crystal that really has none.", "With a U, an order of the d orbitals can distort a crystal far more than it really does."], "caution": "Some of these results are doubtful; see the notes after them.", "structure": {"cell": {"a": 4.496, "b": 5.278, "c": 5.306, "alpha": 103.89, "beta": 97.86, "gamma": 98.05}, "sites": [["Co", "2i", 0.4953, 0.3082, 0.6871], ["P", "2i", 0.0926, 0.7794, 0.7838], ["O", "1a", 0, 0, 0], ["O", "2i", 0.2126, 0.379, 0.376], ["O", "2i", 0.2757, 0.6174, 0.9259], ["O", "2i", 0.2803, 0.9233, 0.6241]], "relaxed_in": "r²SCAN+U (U = 2.3 eV on Co)", "starting_structure": "a calculated one from the Materials Project"}, "values": {"has_imaginary_modes": true, "most_imaginary_frequency_cm-1": -18, "most_imaginary_at": "q = (1/2, 1/2, 1/2)", "highest_frequency_cm-1": 1224, "optical_frequencies_at_gamma_cm-1": [88, 121, 126, 155, 174, 191, 210, 213, 277, 294, 313, 355, 380, 390, 412, 419, 482, 513, 522, 526, 562, 569, 719, 934, 1040, 1049, 1068, 1082, 1099, 1136], "highest_longitudinal_frequency_at_gamma_cm-1": 1224, "frequencies_at_zone_boundary_cm-1": {"q = (1/2, 1/2, 1/2)": [-18, 104, 111, 118, 134, 143, 173, 174, 178, 179, 222, 280, 292, 334, 342, 365, 390, 403, 418, 437, 517, 524, 552, 553, 580, 728, 945, 1031, 1064, 1087, 1098, 1132, 1145], "q = (1/2, 0, 1/2)": [18, 93, 111, 117, 147, 156, 173, 181, 206, 229, 230, 267, 275, 308, 338, 350, 391, 414, 417, 430, 517, 552, 560, 569, 587, 708, 940, 1034, 1048, 1082, 1109, 1148, 1155], "q = (1/2, 1/2, 0)": [40, 91, 115, 124, 140, 157, 175, 188, 208, 230, 237, 262, 271, 310, 335, 350, 394, 414, 419, 426, 515, 551, 563, 570, 585, 710, 945, 1027, 1060, 1076, 1097, 1155, 1159], "q = (0, 0, 1/2)": [62, 94, 98, 110, 132, 146, 185, 187, 203, 221, 236, 242, 264, 313, 332, 355, 408, 421, 444, 451, 516, 518, 560, 586, 598, 710, 957, 1034, 1058, 1078, 1108, 1111, 1193], "q = (1/2, 0, 0)": [65, 117, 118, 127, 144, 144, 156, 216, 218, 231, 245, 251, 263, 269, 326, 377, 391, 410, 428, 458, 514, 527, 553, 565, 567, 722, 961, 1024, 1053, 1068, 1079, 1126, 1223], "q = (0, 1/2, 0)": [69, 91, 91, 122, 124, 153, 189, 191, 200, 227, 244, 244, 263, 299, 334, 361, 407, 419, 438, 453, 514, 516, 563, 587, 601, 710, 950, 1035, 1071, 1087, 1100, 1107, 1194], "q = (0, 1/2, 1/2)": [89, 99, 110, 116, 140, 168, 168, 186, 217, 230, 238, 250, 263, 282, 321, 393, 410, 418, 427, 453, 509, 514, 533, 543, 602, 730, 956, 1028, 1050, 1057, 1103, 1147, 1175]}, "dispersion_cm-1": {"(ζ, 0, 0)": {"ζ = 0": [0, 0, 0, 88, 121, 132, 172, 174, 191, 211, 213, 294, 312, 337, 355, 380, 390, 412, 419, 482, 521, 526, 527, 561, 569, 719, 936, 1040, 1053, 1082, 1099, 1122, 1212], "ζ = 1/4*": [66, 69, 85, 117, 127, 140, 166, 169, 207, 211, 233, 275, 282, 316, 349, 383, 400, 401, 415, 476, 517, 525, 543, 558, 572, 721, 947, 1031, 1058, 1069, 1091, 1125, 1218], "ζ = 1/2": [65, 117, 118, 127, 144, 144, 156, 216, 218, 231, 245, 251, 263, 269, 326, 377, 391, 410, 428, 458, 514, 527, 553, 565, 567, 722, 961, 1024, 1053, 1068, 1079, 1126, 1223]}, "(0, ζ, 0)": {"ζ = 0": [0, 0, 0, 90, 121, 126, 174, 180, 191, 213, 213, 282, 294, 328, 355, 380, 390, 412, 424, 482, 514, 526, 561, 562, 602, 719, 947, 1040, 1067, 1082, 1099, 1102, 1196], "ζ = 1/4*": [57, 65, 84, 110, 122, 129, 171, 176, 203, 209, 229, 267, 288, 313, 344, 379, 392, 407, 438, 468, 514, 521, 561, 574, 604, 714, 949, 1037, 1069, 1085, 1099, 1105, 1195], "ζ = 1/2": [69, 91, 91, 122, 124, 153, 189, 191, 200, 227, 244, 244, 263, 299, 334, 361, 407, 419, 438, 453, 514, 516, 563, 587, 601, 710, 950, 1035, 1071, 1087, 1100, 1107, 1194]}, "(0, 0, ζ)": {"ζ = 0": [0, 0, 0, 90, 121, 126, 169, 174, 191, 213, 218, 282, 294, 325, 355, 380, 390, 412, 425, 483, 514, 526, 557, 561, 603, 719, 953, 1040, 1051, 1082, 1099, 1110, 1194], "ζ = 1/4*": [58, 61, 83, 109, 125, 129, 167, 170, 204, 208, 227, 265, 288, 315, 345, 376, 397, 406, 439, 470, 515, 522, 558, 572, 603, 714, 956, 1036, 1055, 1080, 1103, 1111, 1193], "ζ = 1/2": [62, 94, 98, 110, 132, 146, 185, 187, 203, 221, 236, 242, 264, 313, 332, 355, 408, 421, 444, 451, 516, 518, 560, 586, 598, 710, 957, 1034, 1058, 1078, 1108, 1111, 1193]}}, "density_of_states": {"bin_width_cm-1": 100, "percent_of_modes": [6, 19, 14, 11, 9, 15, 0, 3, 0, 3, 11, 7, 0], "percent_imaginary": "<0.1"}, "mean_frequency_cm-1": null, "zero_point_energy_meV_per_atom": null, "vibrational_entropy_J_per_K_mol_atoms": null, "isochoric_heat_capacity_J_per_K_mol_atoms": null}, "ground_state": {"method": "r²SCAN+U", "program": "our DFT code", "energy_above_hull_meV_per_atom": 8, "magnetic_order": "antiferromagnetic"}, "notes_on_the_results": {"notes": ["There are imaginary modes at 1 of the 8 wavevectors that were calculated. The lowest calculated mode is 18i cm⁻¹ at q = (1/2, 1/2, 1/2). It has 80% of its kinetic energy on O and 12% on Co. O moves furthest. So the crystal would probably distort at 0 K, unless zero-point motion prevents it. Heat can make such a structure stable, which harmonic phonons can't show.", "The sums over the modes don't count as values, since they need every mode to be real. With every imaginary mode taken as a real one of the same size, the sums over the zone give a mean frequency of 481 cm⁻¹, a zero-point energy of 89.5 meV per atom, and at 298 K an entropy of 17.3 and a heat capacity of 16.5 J/(K·mol of atoms). The lowest gap in the spectrum runs from 486 to 505 cm⁻¹.", "The forces are those of its calculated antiferromagnetic order at 0 K.", "Its d or f orbitals are ordered, and how its modes split depends on which of their states the search found.", "The remaining notes are on the crystal's structure and ground state.", "The crystal's relaxation began in space group C2/m with 11 atoms in the primitive cell, and didn't keep that symmetry.", "The crystal lies 8 meV per atom above another structure of this formula, a measured one (COD 2006658) in space group P2_1/c."]}, "run_times": {"this_property": ["Our DFT code, r²SCAN+U single point, 163 runs (spin-polarised): from 16 s (22 atoms, 64 k-points) to 85 s (44 atoms, 32 k-points) on 16 vCPUs, summing to 1.8 h.", "Our DFT code, PBEsol+U single point, 4 runs (22 atoms, spin-polarised): from 11 s (24 k-points, light settings) to 20 s (40 k-points) on 4 vCPUs (AMD EPYC), summing to 63 s.", "Our DFT code, PBEsol+U search for the lowest filling of the orbitals, 2 runs (22 atoms, 12 k-points, spin-polarised, light settings): 10 to 48 s each on 4 vCPUs (AMD EPYC).", "Our DFT code, PBEsol+U relaxation, 2 runs (22 atoms, spin-polarised): 23 s (40 k-points, 7 steps) and 34 s (168 k-points, 2 steps) on 16 vCPUs.", "Our DFT code, PBEsol+U single point with band energies, 3 runs (22 atoms, 168 k-points, spin-polarised): from 20 s (bands at 15 k-points) to 37 s (bands at 171 k-points) on 16 vCPUs (AMD EPYC), summing to 83 s.", "Our DFT code, PBEsol+U DFPT permittivity and Born charges with their ground state (22 atoms, 40 k-points, 96-point k-mesh for the field's response in a reduced basis, spin-polarised): 3.8 min on 16 vCPUs (AMD EPYC).", "phonopy, phonon spectrum and thermal properties from given force constants (11 atoms): 6 s on 4 vCPUs (AMD EPYC).", "phonopy, phonon density of states from given force constants (11 atoms): 3 s on 4 vCPUs (AMD EPYC).", "phonopy, phonon dispersion from given force constants (11 atoms): 2 s on 4 vCPUs (AMD EPYC).", "Together these used 30 vCPU-hours."]}}